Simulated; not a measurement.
{"series": "Core levels after adsorption of HfCl4 on the bare (100) faces of group IV", "what_changes": "the crystal", "about": "These values are gathered from the members' own records, and the series may have further members that aren't given here. A pair of members is compared in the methods that have both. The methods disagree on it if two put it in opposite orders, each by more than any stated margin, and it's otherwise too close to tell if one is within that margin. Signs are counted likewise. A percentage is null where the mean size is within the margin. Agreement between methods doesn't show that they're right.", "quantities": [{"quantity": "Hf 4f7/2 binding energy from the clean face's vacuum level, in eV", "methods_and_checks": ["Plane-wave PAW DFT in VASP 6.6.1, as the difference of total energies with and without a core hole, corrected on a surface for the hole's periodic images. Each functional takes the same structure, which r²SCAN+rVV10 in our DFT code relaxed, mostly from a learned potential's proposal. Each element's binding energies are tied to one measured line, so the functionals' agreement on their size shows little, and it's their changes between members that test them. The runs have a frozen core, and on our test molecules r²SCAN's 2p shifts of Al, Si, P and S were on average 6 to 7% larger than all-electron PySCF's, by up to 0.6 eV, and some metals' were off by as large a share or more. A small shift whose initial- and final-state parts nearly cancel can be off by a larger one. A member with unlike atoms of an element gives the sort that its note names. Unless the quantity names an element, that atom can be of another element from one member to the next, as the one that binds comes first. Outside metals each face has its own zero, its vacuum level, so a change of binding energy between faces includes that of their potentials, and spectra wouldn't show it as it stands. Members can differ in their site and coverage, and their own records have the known errors."], "members": [{"member": "bare diamond(100), with symmetric dimers (2×1)", "note": "4f7/2 of Hf in HfCl4, bonded to 4 Cl, and to C of the surface; its own record has a doubt; its sort is unchecked against measurements. Its energy was slow to settle, probably as electrons drifted into a level that the hole pulls down, so every functional's value may include some or all of that transfer.", "r²SCAN": 22.53, "HSE06": 22.55, "PBEsol": 22.16}, {"member": "bare Si(100), with buckled dimers (p(2×2))", "note": "4f7/2 of Hf in HfCl4, bonded to 4 Cl, and to 2 Si of the surface; its own record has a doubt; its sort is unchecked against measurements. Its energy was slow to settle, probably as electrons drifted into a level that the hole pulls down, so every functional's value may include some or all of that transfer.", "r²SCAN": 22.21, "HSE06": 22.24, "PBEsol": 21.79}, {"member": "bare Si₀.₅Ge₀.₅(100), with buckled dimers (p(2×2))", "note": "4f7/2 of Hf in HfCl4, bonded to 4 Cl, and to 2 Ge of the surface; its own record has a doubt; its sort is unchecked against measurements. Its energy was slow to settle, probably as electrons drifted into a level that the hole pulls down, so every functional's value may include some or all of that transfer.", "r²SCAN": 22.11, "HSE06": 22.11, "PBEsol": 21.65}, {"member": "bare Ge(100), with buckled dimers (p(2×2))", "note": "4f7/2 of Hf in HfCl4, bonded to 4 Cl, and to Ge of the surface; its own record has a doubt; its sort is unchecked against measurements. Its energy was slow to settle, probably as electrons drifted into a level that the hole pulls down, so every functional's value may include some or all of that transfer.", "r²SCAN": 21.46, "HSE06": 21.4, "PBEsol": 21.08}], "agreement": {"margin": 0.1, "all methods": {"on_each_member's_sign": {"agree": 4, "disagree": 0}, "on_each_pair's_order": {"agree": 5, "disagree": 0, "too_close_to_tell": 1}}, "HSE06 against r²SCAN": {"on_each_member's_sign": {"agree": 4, "disagree": 0}, "on_each_pair's_order": {"agree": 5, "disagree": 0, "too_close_to_tell": 1}, "mean_difference": -0.0025, "mean_absolute_difference_as_percent_of_the_mean_size": 0.1, "mean_absolute_difference_in_changes_between_members_as_percent_of_their_mean_size": 8.8}, "PBEsol against r²SCAN": {"on_each_member's_sign": {"agree": 4, "disagree": 0}, "on_each_pair's_order": {"agree": 5, "disagree": 0, "too_close_to_tell": 1}, "mean_difference": -0.408, "mean_absolute_difference_as_percent_of_the_mean_size": 1.8, "mean_absolute_difference_in_changes_between_members_as_percent_of_their_mean_size": 9.4}}}, {"quantity": "shift from free HfCl4's Hf bonded to 4 Cl, in eV", "methods_and_checks": ["Plane-wave PAW DFT in VASP 6.6.1, as the difference of total energies with and without a core hole, corrected on a surface for the hole's periodic images. Each functional takes the same structure, which r²SCAN+rVV10 in our DFT code relaxed, mostly from a learned potential's proposal. Each element's binding energies are tied to one measured line, so the functionals' agreement on their size shows little, and it's their changes between members that test them. The runs have a frozen core, and on our test molecules r²SCAN's 2p shifts of Al, Si, P and S were on average 6 to 7% larger than all-electron PySCF's, by up to 0.6 eV, and some metals' were off by as large a share or more. A small shift whose initial- and final-state parts nearly cancel can be off by a larger one. A member with unlike atoms of an element gives the sort that its note names. Unless the quantity names an element, that atom can be of another element from one member to the next, as the one that binds comes first. Outside metals each face has its own zero, its vacuum level, so a change of binding energy between faces includes that of their potentials, and spectra wouldn't show it as it stands. Members can differ in their site and coverage, and their own records have the known errors."], "members": [{"member": "bare diamond(100), with symmetric dimers (2×1)", "note": "4f7/2 of Hf in HfCl4, bonded to 4 Cl, and to C of the surface; counted from free HfCl4's Hf bonded to 4 Cl; its own record has a doubt; its sort is unchecked against measurements. Its energy was slow to settle, probably as electrons drifted into a level that the hole pulls down, so every functional's value may include some or all of that transfer.", "r²SCAN": -1.74, "HSE06": -1.72, "PBEsol": -1.73}, {"member": "bare Si(100), with buckled dimers (p(2×2))", "note": "4f7/2 of Hf in HfCl4, bonded to 4 Cl, and to 2 Si of the surface; counted from free HfCl4's Hf bonded to 4 Cl; its own record has a doubt; its sort is unchecked against measurements. Its energy was slow to settle, probably as electrons drifted into a level that the hole pulls down, so every functional's value may include some or all of that transfer.", "r²SCAN": -2.06, "HSE06": -2.02, "PBEsol": -2.1}, {"member": "bare Si₀.₅Ge₀.₅(100), with buckled dimers (p(2×2))", "note": "4f7/2 of Hf in HfCl4, bonded to 4 Cl, and to 2 Ge of the surface; counted from free HfCl4's Hf bonded to 4 Cl; its own record has a doubt; its sort is unchecked against measurements. Its energy was slow to settle, probably as electrons drifted into a level that the hole pulls down, so every functional's value may include some or all of that transfer.", "r²SCAN": -2.16, "HSE06": -2.16, "PBEsol": -2.24}, {"member": "bare Ge(100), with buckled dimers (p(2×2))", "note": "4f7/2 of Hf in HfCl4, bonded to 4 Cl, and to Ge of the surface; counted from free HfCl4's Hf bonded to 4 Cl; its own record has a doubt; its sort is unchecked against measurements. Its energy was slow to settle, probably as electrons drifted into a level that the hole pulls down, so every functional's value may include some or all of that transfer.", "r²SCAN": -2.81, "HSE06": -2.86, "PBEsol": -2.81}], "agreement": {"margin": 0.1, "all methods": {"on_each_member's_sign": {"agree": 4, "disagree": 0}, "on_each_pair's_order": {"agree": 5, "disagree": 0, "too_close_to_tell": 1}}, "HSE06 against r²SCAN": {"on_each_member's_sign": {"agree": 4, "disagree": 0}, "on_each_pair's_order": {"agree": 5, "disagree": 0, "too_close_to_tell": 1}, "mean_difference": 0.0025, "mean_absolute_difference_as_percent_of_the_mean_size": 1.3, "mean_absolute_difference_in_changes_between_members_as_percent_of_their_mean_size": 8.8}, "PBEsol against r²SCAN": {"on_each_member's_sign": {"agree": 4, "disagree": 0}, "on_each_pair's_order": {"agree": 5, "disagree": 0, "too_close_to_tell": 1}, "mean_difference": -0.0275, "mean_absolute_difference_as_percent_of_the_mean_size": 1.5, "mean_absolute_difference_in_changes_between_members_as_percent_of_their_mean_size": 9.4}}}, {"quantity": "Cl 2p3/2 binding energy from the clean face's vacuum level, in eV", "methods_and_checks": ["Plane-wave PAW DFT in VASP 6.6.1, as the difference of total energies with and without a core hole, corrected on a surface for the hole's periodic images. Each functional takes the same structure, which r²SCAN+rVV10 in our DFT code relaxed, mostly from a learned potential's proposal. Each element's binding energies are tied to one measured line, so the functionals' agreement on their size shows little, and it's their changes between members that test them. The runs have a frozen core, and on our test molecules r²SCAN's 2p shifts of Al, Si, P and S were on average 6 to 7% larger than all-electron PySCF's, by up to 0.6 eV, and some metals' were off by as large a share or more. A small shift whose initial- and final-state parts nearly cancel can be off by a larger one. A member with unlike atoms of an element gives the sort that its note names. Unless the quantity names an element, that atom can be of another element from one member to the next, as the one that binds comes first. Outside metals each face has its own zero, its vacuum level, so a change of binding energy between faces includes that of their potentials, and spectra wouldn't show it as it stands. Members can differ in their site and coverage, and their own records have the known errors."], "members": [{"member": "bare diamond(100), with symmetric dimers (2×1)", "note": "2p3/2 of Cl in HfCl4, bonded to Hf, and to C of the surface; its own record has a doubt; its sort is unchecked against measurements", "r²SCAN": 205.79, "HSE06": 205.86, "PBEsol": 205.78}, {"member": "bare Si(100), with buckled dimers (p(2×2))", "note": "2p3/2 of Cl in HfCl4, bonded to Hf, and to Si of the surface; its sort is unchecked against measurements", "r²SCAN": 204.91, "HSE06": 204.89, "PBEsol": 204.81}, {"member": "bare Si₀.₅Ge₀.₅(100), with buckled dimers (p(2×2))", "note": "2p3/2 of Cl in HfCl4, bonded to Hf, and to Si of the surface; its sort is unchecked against measurements", "r²SCAN": 204.74, "HSE06": 204.69, "PBEsol": 204.63}, {"member": "bare Ge(100), with buckled dimers (p(2×2))", "note": "2p3/2 of Cl in HfCl4, bonded to Hf, and to Ge of the surface; its sort is unchecked against measurements", "r²SCAN": 204.09, "HSE06": 204.06, "PBEsol": 204.02}], "agreement": {"margin": 0.1, "all methods": {"on_each_member's_sign": {"agree": 4, "disagree": 0}, "on_each_pair's_order": {"agree": 6, "disagree": 0}}, "HSE06 against r²SCAN": {"on_each_member's_sign": {"agree": 4, "disagree": 0}, "on_each_pair's_order": {"agree": 6, "disagree": 0}, "mean_difference": -0.0075, "mean_absolute_difference_as_percent_of_the_mean_size": 0.0, "mean_absolute_difference_in_changes_between_members_as_percent_of_their_mean_size": 7.0}, "PBEsol against r²SCAN": {"on_each_member's_sign": {"agree": 4, "disagree": 0}, "on_each_pair's_order": {"agree": 6, "disagree": 0}, "mean_difference": -0.0725, "mean_absolute_difference_as_percent_of_the_mean_size": 0.0, "mean_absolute_difference_in_changes_between_members_as_percent_of_their_mean_size": 6.3}}}, {"quantity": "shift from free HfCl4's Cl bonded to Hf, in eV", "methods_and_checks": ["Plane-wave PAW DFT in VASP 6.6.1, as the difference of total energies with and without a core hole, corrected on a surface for the hole's periodic images. Each functional takes the same structure, which r²SCAN+rVV10 in our DFT code relaxed, mostly from a learned potential's proposal. Each element's binding energies are tied to one measured line, so the functionals' agreement on their size shows little, and it's their changes between members that test them. The runs have a frozen core, and on our test molecules r²SCAN's 2p shifts of Al, Si, P and S were on average 6 to 7% larger than all-electron PySCF's, by up to 0.6 eV, and some metals' were off by as large a share or more. A small shift whose initial- and final-state parts nearly cancel can be off by a larger one. A member with unlike atoms of an element gives the sort that its note names. Unless the quantity names an element, that atom can be of another element from one member to the next, as the one that binds comes first. Outside metals each face has its own zero, its vacuum level, so a change of binding energy between faces includes that of their potentials, and spectra wouldn't show it as it stands. Members can differ in their site and coverage, and their own records have the known errors."], "members": [{"member": "bare diamond(100), with symmetric dimers (2×1)", "note": "2p3/2 of Cl in HfCl4, bonded to Hf, and to C of the surface; counted from free HfCl4's Cl bonded to Hf; its own record has a doubt; its sort is unchecked against measurements", "r²SCAN": -0.33, "HSE06": -0.29, "PBEsol": -0.36}, {"member": "bare Si(100), with buckled dimers (p(2×2))", "note": "2p3/2 of Cl in HfCl4, bonded to Hf, and to Si of the surface; counted from free HfCl4's Cl bonded to Hf; its sort is unchecked against measurements", "r²SCAN": -1.21, "HSE06": -1.26, "PBEsol": -1.33}, {"member": "bare Si₀.₅Ge₀.₅(100), with buckled dimers (p(2×2))", "note": "2p3/2 of Cl in HfCl4, bonded to Hf, and to Si of the surface; counted from free HfCl4's Cl bonded to Hf; its sort is unchecked against measurements", "r²SCAN": -1.39, "HSE06": -1.46, "PBEsol": -1.51}, {"member": "bare Ge(100), with buckled dimers (p(2×2))", "note": "2p3/2 of Cl in HfCl4, bonded to Hf, and to Ge of the surface; counted from free HfCl4's Cl bonded to Hf; its sort is unchecked against measurements", "r²SCAN": -2.04, "HSE06": -2.09, "PBEsol": -2.11}], "agreement": {"margin": 0.1, "all methods": {"on_each_member's_sign": {"agree": 4, "disagree": 0}, "on_each_pair's_order": {"agree": 6, "disagree": 0}}, "HSE06 against r²SCAN": {"on_each_member's_sign": {"agree": 4, "disagree": 0}, "on_each_pair's_order": {"agree": 6, "disagree": 0}, "mean_difference": -0.0325, "mean_absolute_difference_as_percent_of_the_mean_size": 4.2, "mean_absolute_difference_in_changes_between_members_as_percent_of_their_mean_size": 6.2}, "PBEsol against r²SCAN": {"on_each_member's_sign": {"agree": 4, "disagree": 0}, "on_each_pair's_order": {"agree": 6, "disagree": 0}, "mean_difference": -0.085, "mean_absolute_difference_as_percent_of_the_mean_size": 6.8, "mean_absolute_difference_in_changes_between_members_as_percent_of_their_mean_size": 6.0}}}, {"quantity": "shift from the substrate's own line, of a surface atom that the species has changed, in eV", "methods_and_checks": ["Plane-wave PAW DFT in VASP 6.6.1, as the difference of total energies with and without a core hole, corrected on a surface for the hole's periodic images. Each functional takes the same structure, which r²SCAN+rVV10 in our DFT code relaxed, mostly from a learned potential's proposal. Each element's binding energies are tied to one measured line, so the functionals' agreement on their size shows little, and it's their changes between members that test them. The runs have a frozen core, and on our test molecules r²SCAN's 2p shifts of Al, Si, P and S were on average 6 to 7% larger than all-electron PySCF's, by up to 0.6 eV, and some metals' were off by as large a share or more. A small shift whose initial- and final-state parts nearly cancel can be off by a larger one. A member with unlike atoms of an element gives the sort that its note names. Unless the quantity names an element, that atom can be of another element from one member to the next, as the one that binds comes first. Outside metals each face has its own zero, its vacuum level, so a change of binding energy between faces includes that of their potentials, and spectra wouldn't show it as it stands. Members can differ in their site and coverage, and their own records have the known errors."], "members": [{"member": "bare diamond(100), with symmetric dimers (2×1)", "note": "1s of surface C bonded to 3 C, and to Cl of the species; its own record has a doubt; its sort is unchecked against measurements", "r²SCAN": 0.85, "HSE06": 1.01, "PBEsol": 0.78}, {"member": "bare Si(100), with buckled dimers (p(2×2))", "note": "2p3/2 of surface Si bonded to 3 Si, and to Cl of the species; its sort is unchecked against measurements", "r²SCAN": 0.78, "HSE06": 0.84, "PBEsol": 0.7}, {"member": "bare Si₀.₅Ge₀.₅(100), with buckled dimers (p(2×2))", "note": "2p3/2 of surface Si bonded to Si and 2 Ge, and to Cl of the species; its sort is unchecked against measurements", "r²SCAN": 0.67, "HSE06": 0.74, "PBEsol": 0.6}, {"member": "bare Ge(100), with buckled dimers (p(2×2))", "note": "3d5/2 of surface Ge bonded to 3 Ge, and to Cl of the species; its sort is unchecked against measurements", "r²SCAN": 0.45, "HSE06": 0.53, "PBEsol": 0.39}], "agreement": {"margin": 0.1, "all methods": {"on_each_member's_sign": {"agree": 4, "disagree": 0}, "on_each_pair's_order": {"agree": 4, "disagree": 0, "too_close_to_tell": 2}}, "HSE06 against r²SCAN": {"on_each_member's_sign": {"agree": 4, "disagree": 0}, "on_each_pair's_order": {"agree": 4, "disagree": 0, "too_close_to_tell": 2}, "mean_difference": 0.0925, "mean_absolute_difference_as_percent_of_the_mean_size": 13.5, "mean_absolute_difference_in_changes_between_members_as_percent_of_their_mean_size": 23.7}, "PBEsol against r²SCAN": {"on_each_member's_sign": {"agree": 4, "disagree": 0}, "on_each_pair's_order": {"agree": 4, "disagree": 0, "too_close_to_tell": 2}, "mean_difference": -0.07, "mean_absolute_difference_as_percent_of_the_mean_size": 10.2, "mean_absolute_difference_in_changes_between_members_as_percent_of_their_mean_size": 4.6}}}]}